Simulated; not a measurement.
{"formula": "LiYbGaF6", "space_group": "P-31c", "property": "optical response and colour of a metal", "method": {"name": "r²SCAN", "program": "dft", "known_error": "In our tests on 21 metals, its reflectance near 633 nm missed the measured one by 4 percentage points in the median, but by 19 to 28 in copper, TiN and AuAl₂, and in an earlier test by 38 in VN."}, "notes": ["The spectrum is that of independent particles, without local fields or spin–orbit coupling. The free electrons' damping isn't calculated, but taken as 0.1 eV. The transitions between bands are smeared by 0.1 eV, and their lifetimes, which would smooth peaks and dips, are left out.", "A reflectance is a flat surface's at normal incidence, and the colour is that of its mirror reflection in daylight. They and ε are means over polarisations. The film is free-standing and has that mean ε, and the sunlight is AM1.5G. The sphere is far smaller than the wavelength, and a value for a range is a mean over photon energy.", "Correlation, which makes the electrons of a narrow f band heavier, is left out, so the real plasma energies are probably lower. r²SCAN misplaces the f levels of Yb, so the transitions from or to them are unreliable.", "The lowest plasmon is taken as the first energy at which ε₁ rises through zero with an ε₂ under 2, or under 5 if that zero is sharp. The strongest peak of energy loss can lie far higher.", "The remaining notes are on the crystal's structure and ground state.", "r²SCAN binds trivalent Yb too weakly, by about 0.6 eV for each Yb atom beyond its usual error, and divalent YbCl₂ by 0.4, in our tests against measurement."], "caution": "The crystal's structure or ground state is in some doubt; see the notes after the results.", "structure": {"cell": {"a": 5.1, "c": 9.942}, "sites": [["Li", "2c", "1/3", "2/3", 0.25], ["Yb", "2b", 0, 0, 0], ["Ga", "2d", "2/3", "1/3", 0.25], ["F", "12i", 0.0163, 0.3692, 0.642]], "relaxed_in": "r²SCAN", "starting_structure": "a guess, made by putting other elements into another crystal's structure, and relaxing or resizing it with learned potentials"}, "values": {"unscreened_plasma_energy_of_free_electrons_eV": 0.9, "polarisation_of_plasmon_and_onset": "none, as they are those of the mean ε", "lowest_plasmon_eV": 0.72, "interband_onset_eV": null, "width_of_clear_window_above_plasmon_eV": 2.75, "reflectance_percent": {"450 nm": 5, "550 nm": 4, "633 nm": 2, "650 nm": 2}, "permittivity_at_633_nm": {"ε1": 1.8, "ε2": 0.12}, "interband_ε2": {"0.5 eV": 0.96, "0.75 eV": 0.38, "1 eV": 0.23, "1.25 eV": 0.19, "1.5 eV": 0.23, "2 eV": 0.05, "3 eV": 0.13, "5 eV": 0.07}, "colour_CIELAB": {"L*": 22, "a*": -2, "b*": -8, "C*": 8}, "sunlight_absorbed_by_an_opaque_piece_percent": 94, "daylight_through_a_10_nm_film_percent": 99, "width_of_hyperbolic_range_eV": 0.0, "absorption_of_a_small_sphere_in_water_um2_per_um3": {"400 to 700 nm": 0.64, "700 to 1350 nm": 1.6}, "mean_interband_ε2_from_800_to_2500_nm": 0.32}, "ground_state": {"method": "r²SCAN", "program": "dft", "energy_above_hull_meV_per_atom": 55, "magnetic_order": "none"}, "notes_on_the_results": {"notes": ["With the transitions between bands, the lowest plasmon lies at 0.72 eV, where the mean ε₁ rises through zero and ε₂, with the free electrons' part, is 0.62. By axis, the lowest plasmons are: 0.72 eV across c and 0.73 eV along c.", "Up to 8 eV, the mean ε₂ of the transitions between bands has local peaks of 0.43 at 1.7 eV and 1.9 at 3.7 eV. It is already over 1 at 0.3 eV, the lowest energy that is looked at, so no onset is given. But it falls under 1 higher up. Counting only energies below 5 eV, it stays there longest from 0.50 eV, and that stretch ends at 3.47 eV. It stays under 1 from the plasmon up to 3.47 eV, which is a clear window of 2.75 eV.", "Between 0.5 and 5 eV, a small sphere of it in water absorbs with its most prominent peak at 3.80 eV, where its cross-section for each volume is 26 μm² per μm³ and ε is 1.2 + 1.7i. The sphere's plasmon needs ε₁ near −3.5 and a small ε₂.", "The remaining notes are on the crystal's structure and ground state.", "r²SCAN puts ytterbium's filled 4f states too high, which often closes a gap. In that functional the crystal's electrons nearly fill whole bands, so the real one may well be a semiconductor.", "Spin–orbit coupling takes the ground state's density of states at the Fermi level from 0.34 to 0.00 per eV per atom."]}, "run_times": {"this_property": ["r²SCAN single point with independent-particle optics (18 atoms, 324 k-points, 165 bands, k·p interpolation between the k-points): 4.3 min on 4 vCPUs (Intel Xeon)."]}}